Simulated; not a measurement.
{"formula": "K2Ni2(SO4)3", "space_group": "P2_13", "property": "magnetic ordering temperature, exchange couplings and magnons", "method": {"name": "r²SCAN+U (U = 2.4 eV on Ni) fit to collinear orders' energies, with a classical Monte Carlo", "program": "The DFT code and UppASD 6.0.2", "known_error": "On oxides and fluorides with a U it was mostly too low, and came within a quarter of the measured ordering temperature for 7 of 9 in our first test but only 1 of 11 in a second, where it gave 0.1 to 2 times the measured one, and it was far too high for a ferromagnetic iodide."}, "notes": ["These values belong to the calculated collinear order, which may well not be the real one, and another order would have others.", "The couplings are from the energies of collinear orders, with the relaxed crystal held. 13 runs were made, in cells of up to 152 atoms. The k-meshes have 8 to 27 points.", "The model leaves out anisotropy, which can hold a collinear order against a small gain.", "The Curie–Weiss temperature is much rougher than an ordering temperature, and can have the wrong sign where couplings compete.", "A coupling's neighbours are the number of such pairs that an atom of its first site has, on average.", "With the same couplings, quantum spins S would have mean-field and Curie–Weiss temperatures (S + 1)/S times as large as these classical ones.", "With a U the couplings and magnons may still be too strong. Classical spins order too low, which can hide that in the temperature.", "An element's sites are numbered as they come in the structure.", "The remaining notes are on the crystal's structure and ground state.", "In our tests on oxides of divalent Mn or Ni, the gap in r²SCAN with a U was mostly too narrow, by up to 1.8 eV.", "r²SCAN+U can choose the wrong magnetic order, or give one to a crystal that really has none."], "caution": "Some of these results are doubtful; see the notes after them.", "structure": {"cell": {"a": 9.853}, "sites": [["K", "4a", 0.0499, 0.0499, 0.0499], ["K", "4a", 0.8151, 0.8151, 0.8151], ["Ni", "4a", 0.3358, 0.3358, 0.3358], ["Ni", "4a", 0.5938, 0.5938, 0.5938], ["S", "12b", 0.0207, 0.2175, 0.3774], ["O", "12b", 0.0049, 0.5547, 0.7562], ["O", "12b", -0.0003, 0.0757, 0.3308], ["O", "12b", 0.0357, 0.8101, 0.2256], ["O", "12b", 0.096, 0.8349, 0.7422]], "relaxed_in": "r²SCAN+U (U = 2.4 eV on Ni)", "starting_structure": "a measured one from the Crystallography Open Database"}, "values": {"neel_temperature_K": null, "mean_field_temperature_K": null, "curie_weiss_temperature_K": -12, "model_keeps_the_order": false, "magnon_bandwidth_meV": null, "mean_spins_with_what_they_induce_μB": {"Ni1": 2.0, "Ni2": 2.0}, "chief_couplings": [{"pair": "Ni1–Ni2", "distance_Å": 4.4, "neighbours": 1, "spins": "parallel", "J_meV": -0.02}, {"pair": "Ni1–Ni2", "distance_Å": 4.91, "neighbours": 3, "spins": "67% opposed", "J_meV": 0.05}, {"pair": "Ni1–Ni2", "distance_Å": 6.15, "neighbours": 3, "spins": "67% opposed", "J_meV": -0.7}, {"pair": "Ni1–Ni2", "distance_Å": 8.15, "neighbours": 3, "spins": "parallel", "J_meV": 0.0}, {"pair": "Ni2–Ni2", "distance_Å": 6.1, "neighbours": 6, "spins": "67% opposed", "J_meV": -0.09}, {"pair": "Ni1–Ni1", "distance_Å": 6.13, "neighbours": 6, "spins": "67% opposed", "J_meV": -0.32}]}, "measured": ["The measured magnetic order is antiferromagnetic, at 0.1 K, by neutron diffraction, on coaligned single crystals (Yao et al., arXiv:2303.16384, 2023).", "The measured Néel temperature is about 1.1 K, by magnetic susceptibility, on a single crystal (Yao et al., arXiv:2303.16384, 2023).", "A real order can be non-collinear, or repeat over a longer distance than any of the few arrangements that are calculated."], "ground_state": {"method": "r²SCAN+U", "program": "dft", "energy_above_hull_meV_per_atom": 0, "magnetic_order": "antiferromagnetic", "kind_of_order_is_decided_in_this_method": false}, "notes_on_the_results": {"notes": ["They are fitted to E = −Σ J e·e over pairs of unit vectors, so a positive J favours parallel spins. There are 7 couplings, out to 8.4 Å, which take in those of longer bonds. Of the couplings, 1 is too small to tell from none, and taken as none. The fit misses the energies by 0.00 meV per spin, where those energies span 2.1 meV per spin.", "All of one atom's couplings add up to: Ni1 +1.27, Ni2 +0.82 meV. In such a sum each counts as positive where it favours this order. In the model, parallel spins lie 2.1 meV per spin above this order, with the structure held.", "Cooled in UppASD, the model ends in a spiral or canted state, 0.16 meV per spin below this order. That gain is 23.1% of the cooled state's energy. In that state the Ni1–Ni1 pairs at 6.13 Å that are opposed in this order have a mean cosine of +0.16, and the Ni1–Ni2 pairs at 6.15 Å that are parallel in this order have a mean cosine of −0.66.", "In a classical Monte Carlo (UppASD) the cooled state orders at 0.39 K, against 5.4 K in mean field. Since that state isn't the collinear order that was calculated, neither of its temperatures is given as a value. Many other orders have almost the same energy, and the order in which the simulated sample began may only be frozen in, so the Monte Carlo's figure is an upper bound.", "The remaining notes are on the crystal's structure and ground state.", "The magnetic order is undecided, since the lowest states are too close to rank with confidence."]}, "run_times": {"this_property": ["r²SCAN+U single point, 13 runs (spin-polarised): from 34 s (76 atoms, 3×3×3 k-mesh) to 2.2 min (152 atoms, 8 k-points) on 16 vCPUs, summing to 17 min.", "UppASD, classical Heisenberg Monte Carlo temperature scan with the model's ground state (8 spins and 64 couplings per cell, supercells of some thousands of spins): 24 s on 16 vCPUs (AMD EPYC).", "Together these used 4.8 vCPU-hours."]}}